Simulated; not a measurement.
{"formula": "AuAsTe2", "space_group": "P2", "property": "Mössbauer parameters", "of": {"nucleus": "197Au"}, "method": {"name": "r²SCAN+rVV10", "program": "dft", "known_error": "Those of linear gold(I) were 11 to 38% too small, and those of square-planar gold(III) up to 1.9 mm/s off, most of all where the measured one is near zero."}, "notes": ["Spin–orbit coupling is left out, which can move the gradients at and beside Au and Te. In our tests it moved some heavy elements' by next to nothing, and Bi's in Bi₂Se₃ by over half.", "The remaining notes are on the crystal's structure and ground state.", "Without spin–orbit coupling, a narrow gap in r²SCAN+rVV10 of a compound of Sb, Te, Hg or Tl can be too wide as well as too narrow."], "values": {"sites": {"Au": {"isomer_shift_mm_per_s": null, "quadrupole_splitting_mm_per_s": -4.49, "Vzz_1e21_V_per_m2": -41.4, "asymmetry": 0.38, "Vzz_axis": "towards a neighbouring Te"}}}, "structure": {"cell": {"a": 7.119, "b": 4.428, "c": 7.707, "beta": 97.41}, "sites": [["Au", "2e", 0.2164, 0, 0.5049], ["As", "1a", 0, 0.8527, 0], ["As", "1c", 0.5, 0.1253, 0], ["Te", "2e", 0.1893, 0.2677, 0.2075], ["Te", "2e", 0.3081, 0.7173, 0.7943]], "relaxed_in": "r²SCAN+rVV10", "starting_structure": "a calculated one from the Alexandria database"}, "ground_state": {"method": "r²SCAN+rVV10", "program": "dft", "energy_above_hull_meV_per_atom": 123, "magnetic_order": "none"}, "notes_on_the_results": {"notes": ["The parameters are for atoms at rest. Velocities are for the γ ray of 77.3 keV. The splitting has the sign of eQVzz, for the ground level's tabulated quadrupole moment Q of +547 mb (Stone, IAEA, INDC(NDS)-0833, 2021).", "At Au the isomer shift comes out as +2.35 mm/s.", "By Löwdin's projections in the DFT code, Au's d orbitals hold 9.76 electrons, and dxy + dx²−y² − (dxz + dyz)/2 − dz² is +0.17, with z along the axis of Vzz. These counts move charge from anions to cations, so they compare only between sites with like neighbours, and to about 0.03 electron. A positive imbalance makes Vzz more positive, but uneven p orbitals, which aren't counted, often outweigh it.", "The isomer shift is against a source in Pt, from the density at the nucleus by a straight line that is fitted to the measured shifts of 12 sites. It misses those by nearly a fifth of their range, so the shift isn't given as a value."]}, "run_times": {"this_property": ["r²SCAN+rVV10 single point with electric field gradients (8 atoms, 168 k-points): 18 s on 4 vCPUs (Intel Xeon).", "r²SCAN+rVV10 single point (8 atoms, 168 k-points): 69 s on 4 vCPUs (Intel Xeon).", "Together these used 5.8 vCPU-minutes."]}}